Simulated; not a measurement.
{"material": "amorphous SiO₂/largely crystalline HfO₂ with an oxide layer of 50% Ga and 50% Y", "family": "dipole layers between amorphous silica and largely crystalline hafnia", "design": {"dopant": "Ga", "codopant": "Y", "share": 50}, "added_cations_1e14_per_cm2": {"Ga": 3.63, "Y": 3.63}, "method": "Learned potentials made this structure. NEP89 quenched the two films, and PET-MAD relaxed them, and then, with every mass set to 25 u, melted the middle of the stack at 5000 K, held it at 3200 K for 4.5 ps, cooled it to 1400 K in 9 ps and then to 100 K, and relaxed it. r²SCAN at 500 eV (PAW, Γ point, dipole correction) then relaxed it for up to 12 steps, towards 0.12 eV/Å. Atoms tagged 0 stayed where the potentials put them, and those tagged 2 moved as one body. The undoped stacks' and crystalline oxides' values were calculated beforehand in the DFT code, with the same PAW files. A threshold shift is the vacuum step of a blank, which is the same stack with a layer of HfO₂, less this stack's.", "check_against_measurements": "This method missed its check: for six elements, differences between mean shifts were 0.32 V off, where 0.25 was allowed and predicting no change gives 0.44. That supports a large change's direction, and not its size. The other quantities are unchecked. No measured shift was compared for Ga. Measured with Y alone, in other stacks: −0.14 V for 0.1 nm of its oxide, and −0.22 V for 0.7 nm (Zheng et al., IEEE Transactions on Electron Devices, 2022).", "limits": "There is no silicon channel, gate metal or fixed charge, and the layer was put at the interface by hand. The potentials have no explicit long-range electrostatics. PET-MAD's energies favour large dipoles more than r²SCAN's do, so it probably exaggerates differences between layers. The slab's free faces can set its gap. The melt's height is fixed by an assumed volume for each oxide, which the added thickness mostly repeats.", "note": "This is one small glass. Its step scatters from glass to glass by 0.6 to 1.2 V, depending on the layer, so only the mean of many is a prediction. A state's shares are as the DFT code divides it among the atoms, and another division would give other shares.", "zero_of_the_shifts": "The blank only adds HfO₂ to HfO₂, which should shift nothing, yet its vacuum step lies 0.26 ± 0.05 V from that of the stack with no layer, for an unknown cause. So the zero of these shifts is unsure by about that much, and those from the blank were mostly more negative than the measured ones. This layer's mean shift is negative from the blank and positive from the stack with no layer, so the calculation doesn't show which way it moves a threshold.", "threshold_shift_of_all_cells_V": {"mean": -0.249, "standard_error": 0.071, "cells": 126, "mean_from_the_stack_with_no_layer": 0.009}, "r2SCAN": {"vacuum_step_hafnia_less_silica_eV": 0.208, "slab_gap_eV": 2.66, "highest_filled_state_shares": {"O": 0.96, "Si": 0.0, "Hf": 0.03, "Ga": 0.0, "Y": 0.01}, "lowest_empty_state_shares": {"O": 0.53, "Si": 0.46, "Hf": 0.0, "Ga": 0.01, "Y": 0.0}, "threshold_shift_V": -1.853, "largest_force_left_eV_per_angstrom": 0.391, "dopants": {"Ga": {"effective_coordination_number": 4.2, "oxygen_bond_angstrom": 1.882, "share_of_its_oxygens_on_Si": 0.35, "share_of_its_oxygens_on_Hf": 0.59}, "Y": {"effective_coordination_number": 5.14, "oxygen_bond_angstrom": 2.286, "share_of_its_oxygens_on_Si": 0.33, "share_of_its_oxygens_on_Hf": 0.62}}, "Si_O_Si_bridges": 41, "oxygens_on_one_Si": 14, "O_O_bonds": 0}, "structure_from_the_learned_potentials": {"cell_angstrom": [10.5, 10.5, 29.0], "elements": "O Si Si O O Si Si O O Si O O Si O O O O O Si O O O O O O O O O Si O O Si O O O Si Si O O O Si O O O Si O O Si O O Si Si Si O Si O O O O Si O O Si Si Si O Si Si O O O O O O Hf O Hf Hf O O O O Hf Hf O Hf O O O O O O Hf Hf O O Hf Hf O O Hf O O Hf Hf O O O O Hf Hf O O Hf O O Hf O O O O O Hf O O Hf O Hf O Hf O O O O Hf O O O Hf O O O O Hf Ga O O O Y O O O Y Ga O O Y Ga O O Y Ga O O", "tags": "01110100000101101000111101010101000000001111011110100011100101011101100111221122212122111222121122112212222111121121112212121211122222121122112111111111111111111111", "positions_angstrom": [[0.079, 10.281, 7.755], [8.714, 3.949, 12.777], [7.202, 5.687, 10.83], [1.056, 3.73, 9.983], [1.404, 2.57, 7.551], [6.979, 3.014, 9.158], [5.028, 10.358, 7.119], [2.867, 2.865, 5.441], [10.083, 4.404, 7.774], [9.795, 4.608, 6.163], [2.537, 8.238, 8.523], [6.924, 1.817, 10.156], [1.362, 2.436, 5.929], [0.631, 0.735, 15.265], [4.261, 10.45, 11.243], [9.0, 10.304, 5.596], [7.59, 6.895, 9.843], [5.268, 10.115, 8.698], [1.043, 3.939, 8.351], [8.203, 4.44, 5.812], [8.729, 9.138, 9.237], [5.789, 5.992, 11.537], [10.0, 3.217, 12.096], [1.81, 0.68, 11.78], [4.459, 1.349, 6.815], [4.846, 2.252, 17.793], [0.972, 0.906, 5.539], [4.525, 7.974, 10.226], [0.024, 10.211, 6.117], [0.739, 5.379, 12.18], [4.045, 9.175, 6.586], [6.54, 1.87, 11.874], [6.815, 3.069, 7.595], [0.403, 8.743, 5.596], [2.076, 5.134, 7.956], [9.358, 0.05, 8.807], [3.682, 5.298, 8.178], [0.218, 3.483, 5.402], [10.279, 6.094, 5.713], [7.656, 1.917, 5.476], [4.383, 6.518, 10.877], [0.779, 9.292, 10.147], [8.378, 5.39, 11.921], [6.29, 7.324, 15.55], [0.621, 7.326, 6.336], [4.048, 5.398, 9.739], [7.051, 0.557, 12.638], [5.05, 9.534, 10.236], [6.597, 9.309, 10.678], [2.228, 7.192, 6.125], [0.468, 0.097, 11.106], [4.264, 2.882, 6.287], [7.805, 0.562, 6.341], [8.265, 0.832, 7.886], [0.048, 1.966, 19.641], [5.044, 2.397, 11.874], [7.118, 4.432, 9.782], [6.435, 10.212, 6.337], [4.238, 3.925, 7.544], [1.595, 6.728, 11.834], [4.31, 6.599, 7.424], [1.224, 6.832, 10.26], [3.308, 7.849, 7.134], [0.947, 3.833, 11.634], [1.093, 8.018, 9.182], [9.947, 0.91, 10.056], [7.058, 3.302, 6.024], [7.869, 8.399, 10.376], [3.203, 6.522, 11.987], [5.545, 3.432, 5.407], [0.199, 7.421, 7.921], [4.369, 4.617, 15.027], [6.715, 5.24, 17.229], [9.95, 3.524, 19.95], [4.224, 3.709, 22.072], [0.342, 3.712, 23.546], [5.645, 9.021, 19.39], [1.192, 1.24, 17.02], [5.639, 5.464, 21.589], [3.11, 5.458, 21.784], [2.784, 0.207, 23.594], [10.177, 5.075, 17.539], [6.888, 1.958, 23.172], [3.198, 3.289, 18.447], [8.361, 5.459, 21.784], [6.888, 8.957, 23.172], [4.425, 3.538, 20.025], [2.072, 4.933, 19.139], [6.702, 7.264, 19.198], [8.033, 7.207, 23.596], [5.593, 3.712, 23.544], [5.637, 1.962, 21.587], [5.062, 5.973, 16.285], [1.639, 8.956, 23.174], [2.257, 3.066, 16.535], [9.913, 1.743, 18.026], [1.638, 5.458, 23.175], [4.225, 7.209, 22.073], [1.175, 7.243, 18.45], [4.171, 7.3, 19.924], [1.638, 1.958, 23.172], [0.343, 0.211, 23.546], [6.912, 10.108, 16.244], [9.476, 3.709, 22.072], [9.475, 7.21, 22.072], [0.342, 7.213, 23.548], [0.388, 1.962, 21.588], [9.98, 0.381, 20.008], [8.603, 8.814, 14.308], [2.832, 9.017, 16.839], [0.156, 5.466, 19.423], [3.111, 8.958, 21.784], [7.04, 3.646, 19.478], [0.83, 6.465, 16.351], [8.034, 0.207, 23.595], [3.079, 0.577, 17.006], [6.056, 5.356, 19.353], [4.608, 0.25, 20.015], [2.783, 7.205, 23.597], [3.11, 1.96, 21.783], [9.402, 6.845, 15.742], [8.36, 8.959, 21.784], [7.86, 8.37, 16.1], [2.784, 3.708, 23.598], [4.658, 8.967, 17.71], [9.474, 0.209, 22.071], [1.238, 9.85, 18.027], [5.893, 1.943, 19.489], [8.983, 9.28, 17.728], [4.224, 0.209, 22.071], [5.592, 0.213, 23.545], [0.39, 5.463, 21.59], [8.361, 1.96, 21.782], [5.592, 7.212, 23.548], [10.368, 8.98, 19.162], [0.389, 8.962, 21.588], [0.963, 7.807, 12.834], [9.64, 7.174, 19.944], [6.889, 5.458, 23.174], [5.639, 8.962, 21.589], [4.397, 5.168, 18.126], [1.628, 2.13, 19.119], [8.034, 3.708, 23.597], [2.725, 3.657, 14.635], [3.04, 6.5, 18.738], [1.417, 5.205, 14.95], [1.215, 8.308, 15.654], [7.42, 3.088, 12.463], [4.905, 0.736, 15.915], [3.155, 6.867, 16.822], [3.544, 1.721, 14.139], [2.22, 3.296, 12.476], [9.507, 6.843, 13.549], [8.094, 0.613, 17.486], [10.121, 10.351, 12.466], [7.608, 2.163, 16.646], [8.412, 4.087, 16.562], [3.508, 1.445, 12.243], [8.571, 8.248, 11.818], [6.981, 0.263, 18.99], [1.555, 9.804, 14.003], [8.397, 9.87, 12.851], [3.534, 9.537, 15.055], [8.876, 4.522, 14.254]]}, "structure_after_r2SCAN": {"cell_angstrom": [10.5, 10.5, 29.0], "elements": "O Si Si O O Si Si O O Si O O Si O O O O O Si O O O O O O O O O Si O O Si O O O Si Si O O O Si O O O Si O O Si O O Si Si Si O Si O O O O Si O O Si Si Si O Si Si O O O O O O Hf O Hf Hf O O O O Hf Hf O Hf O O O O O O Hf Hf O O Hf Hf O O Hf O O Hf Hf O O O O Hf Hf O O Hf O O Hf O O O O O Hf O O Hf O Hf O Hf O O O O Hf O O O Hf O O O O Hf Ga O O O Y O O O Y Ga O O Y Ga O O Y Ga O O", "tags": "01110100000101101000111101010101000000001111011110100011100101011101100111221122212122111222121122112212222111121121112212121211122222121122112111111111111111111111", "positions_angstrom": [[0.079, 10.281, 7.755], [8.69, 3.865, 12.774], [7.181, 5.657, 10.828], [1.008, 3.68, 9.94], [1.404, 2.57, 7.551], [7.035, 2.996, 9.155], [5.028, 10.358, 7.119], [2.867, 2.865, 5.441], [10.083, 4.404, 7.774], [9.795, 4.608, 6.163], [2.537, 8.238, 8.523], [7.281, 1.798, 10.132], [1.362, 2.436, 5.929], [0.858, 0.758, 14.876], [4.152, 10.155, 11.244], [9.0, 10.304, 5.596], [7.603, 6.867, 9.852], [5.268, 10.115, 8.698], [1.043, 3.939, 8.351], [8.203, 4.44, 5.812], [8.711, 9.146, 9.231], [5.777, 5.965, 11.549], [9.938, 3.134, 12.012], [1.856, 0.745, 11.574], [4.459, 1.349, 6.815], [5.18, 2.162, 17.351], [0.972, 0.906, 5.539], [4.567, 7.844, 10.104], [0.024, 10.211, 6.117], [0.646, 5.325, 12.062], [4.045, 9.175, 6.586], [6.661, 1.783, 11.767], [6.815, 3.069, 7.595], [0.403, 8.743, 5.596], [2.076, 5.134, 7.956], [9.358, 0.05, 8.807], [3.682, 5.298, 8.178], [0.218, 3.483, 5.402], [10.279, 6.094, 5.713], [7.656, 1.917, 5.476], [4.378, 6.444, 10.862], [0.758, 9.274, 10.108], [8.337, 5.304, 11.908], [6.58, 7.192, 14.98], [0.621, 7.326, 6.336], [4.049, 5.319, 9.734], [7.132, 0.493, 12.598], [5.042, 9.407, 10.186], [6.576, 9.259, 10.651], [2.228, 7.192, 6.125], [0.494, 0.128, 11.015], [4.264, 2.882, 6.287], [7.805, 0.562, 6.341], [8.265, 0.832, 7.886], [0.407, 1.95, 19.216], [5.147, 2.15, 11.401], [7.025, 4.418, 9.775], [6.435, 10.212, 6.337], [4.238, 3.925, 7.544], [1.572, 6.633, 11.774], [4.31, 6.599, 7.424], [1.26, 6.781, 10.194], [3.308, 7.849, 7.134], [0.88, 3.774, 11.577], [1.095, 8.001, 9.176], [9.98, 0.947, 9.994], [7.058, 3.302, 6.024], [7.872, 8.38, 10.373], [3.182, 6.459, 11.949], [5.545, 3.432, 5.407], [0.199, 7.421, 7.921], [4.66, 4.558, 14.467], [7.037, 5.21, 16.703], [10.314, 3.504, 19.51], [4.634, 3.674, 21.594], [0.753, 3.677, 23.069], [5.978, 9.08, 18.902], [1.49, 1.242, 16.6], [6.05, 5.429, 21.111], [3.52, 5.424, 21.306], [3.194, 0.173, 23.117], [10.553, 4.97, 17.179], [7.298, 1.923, 22.695], [3.55, 3.206, 18.021], [8.772, 5.424, 21.307], [7.299, 8.922, 22.695], [4.853, 3.507, 19.54], [2.49, 4.888, 18.707], [7.095, 7.36, 18.216], [8.444, 7.172, 23.118], [6.003, 3.677, 23.066], [6.047, 1.927, 21.109], [5.35, 5.88, 15.718], [2.049, 8.922, 22.696], [2.538, 3.064, 16.174], [10.22, 1.811, 17.607], [2.049, 5.423, 22.697], [4.636, 7.174, 21.596], [1.609, 7.205, 18.066], [4.71, 7.165, 19.401], [2.049, 1.923, 22.695], [0.753, 0.177, 23.068], [7.132, 9.818, 16.107], [9.886, 3.674, 21.595], [9.885, 7.176, 21.595], [0.752, 7.178, 23.071], [0.798, 1.928, 21.111], [10.345, 0.371, 19.543], [8.851, 8.768, 14.327], [3.091, 8.993, 16.428], [0.58, 5.43, 19.008], [3.521, 8.923, 21.307], [7.444, 3.693, 18.804], [1.094, 6.395, 15.996], [8.444, 0.173, 23.117], [3.346, 0.571, 16.547], [6.407, 5.414, 18.742], [4.962, 0.26, 19.526], [3.194, 7.171, 23.119], [3.52, 1.926, 21.306], [9.64, 6.768, 15.588], [8.771, 8.924, 21.306], [8.011, 8.033, 16.116], [3.195, 3.673, 23.12], [4.892, 9.081, 17.299], [9.885, 0.175, 21.593], [1.546, 9.851, 17.607], [6.298, 1.944, 19.004], [9.353, 9.22, 17.433], [4.634, 0.175, 21.594], [6.002, 0.178, 23.067], [0.8, 5.428, 21.112], [8.771, 1.925, 21.305], [6.002, 7.177, 23.07], [10.766, 8.948, 18.784], [0.799, 8.927, 21.111], [0.92, 7.742, 12.703], [10.011, 7.116, 19.473], [7.3, 5.423, 22.696], [6.05, 8.927, 21.112], [4.753, 5.076, 17.593], [1.981, 2.08, 18.697], [8.445, 3.673, 23.119], [2.975, 3.612, 14.272], [3.451, 6.44, 18.248], [1.718, 5.202, 14.595], [1.436, 8.258, 15.368], [7.344, 3.044, 12.512], [5.257, 0.587, 15.608], [3.56, 6.856, 16.365], [3.823, 1.724, 13.825], [2.213, 3.299, 12.322], [9.46, 6.8, 13.437], [8.403, 0.359, 17.128], [10.179, 10.346, 12.369], [7.794, 1.888, 16.373], [8.682, 3.788, 16.58], [3.637, 1.277, 12.042], [8.574, 8.238, 11.804], [7.371, 0.198, 18.719], [1.654, 9.684, 13.716], [8.502, 9.821, 12.92], [3.712, 9.493, 14.628], [8.963, 4.4, 14.235]]}, "run_times": ["melt and quench of 2 cells with the learned potential PET-MAD, 64 runs (164 atoms): 1,965 to 5,488 s each on 4 vCPUs (AMD EPYC, Intel Xeon).", "r²SCAN relaxation, 127 runs (164 atoms): 103 to 983 s each on 16 vCPUs (AMD EPYC, Intel Xeon).", "HSE06 single point, 4 runs (164 atoms): 441 to 606 s each on 16 vCPUs (AMD EPYC)."]}